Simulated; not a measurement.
{"formula": "Gd(CN2)Cl", "space_group": "P2_1/m", "property": "Bader charges", "method": {"name": "r²SCAN, with Bader's analysis of the density", "program": "our DFT code", "known_error": "In our tests on over 100 crystals, our DFT code's and VASP's mean charges of an element differed by 0.01 e in the median, and by about 0.3 e at most, in perchlorates, where our DFT code's match a calculation with all the electrons."}, "notes": ["A Bader charge is not an oxidation state: in a salt it's usually smaller, and in an alloy it also counts how the atoms share the space.", "Our own script averages the atoms' charges, and gives any maximum of the density on a bond between two like atoms of a non-metal or metalloid to those atoms.", "The remaining notes are on the crystal's structure and ground state.", "The gap in r²SCAN is typically 20 to 30% too narrow, by our tests.", "r²SCAN can choose the wrong magnetic order, or give one to a crystal that really has none."], "values": {"mean_charges_e": {"Gd": 2.17, "C": 1.8, "N": -1.61, "Cl": -0.74}, "mean_basin_volumes_Å3": {"Gd": 15.2, "C": 5.3, "N": 14.4, "Cl": 23.7}}, "structure": {"cell": {"a": 5.32, "b": 3.75, "c": 7.397, "beta": 98.35}, "sites": [["Gd", "2e", 0.1607, 0.25, 0.234], ["C", "2e", 0.3522, 0.25, 0.8574], ["N", "2e", 0.1267, 0.25, 0.8825], ["N", "2e", 0.5734, 0.25, 0.837], ["Cl", "2e", 0.7522, 0.25, 0.4667]], "relaxed_in": "r²SCAN", "starting_structure": "a calculated one, made by putting other elements into a structure from the Materials Project or the Crystallography Open Database and relaxing it with the learned potential PET-OMat"}, "ground_state": {"method": "r²SCAN", "program": "our DFT code", "energy_above_hull_meV_per_atom": 0, "magnetic_order": "antiferromagnetic"}, "run_times": {"this_property": ["Our DFT code, r²SCAN single point with Bader charges (20 atoms, 144 k-points, spin-polarised): 1.7 min on 16 vCPUs (Intel Xeon)."]}}